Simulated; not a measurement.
{"formula": "Ac5U2S12", "space_group": "C2/m", "property": "magnetic ground state among collinear orders", "method": {"name": "r²SCAN+rVV10", "program": "dft", "known_error": "On compounds of Ce, Yb and the actinides in our tests, it told rightly whether a magnet has a net moment or is an antiferromagnet in 29 of 41, and gave moments to 30 of 43 that have no magnetic order."}, "notes": ["The moments are spins alone, and a site's is that within a sphere whose radius is about 0.4 of its atom's shortest bond.", "A label such as S1 counts that element's sites, in the structure's order.", "The values with spin–orbit coupling rest on a further run, with no atom moved and the spins started along c. All the others leave it out. A small change in an actinide's spin doesn't show that the coupling matters little.", "A partly filled 5f shell has several states in r²SCAN, and a calculation can end in one that is up to 0.1 eV per atom above the lowest, with another gap and another ranking of the magnetic orders.", "The moments on uranium are the spins alone, without the orbital moment, which opposes the spin and is usually as large or larger. The real moments on uranium, and their order, may be quite different, or they may vanish.", "r²SCAN puts the filled 5f levels of uranium too high and the empty ones too low, which can close a gap.", "r²SCAN+rVV10 can give a metal moments that are too large, or that the real one lacks, and can choose the wrong order."], "caution": "Some of these results are doubtful; see the notes after them.", "values": {"magnetic_order": "antiferromagnetic", "kind_of_order_is_decided_in_this_method": false, "net_moment_μB_per_formula_unit": 0.0, "site_moments_μB": {"U": [1.54, -1.54], "S1": [0.06, -0.06], "S2": [0.06, -0.06], "S4": [0.04, -0.04]}, "with_spin_orbit": {"sizes_of_spin_moments_μB": {"U": 1.4}}, "without_it_on_the_same_k_points": {"sizes_of_spin_moments_μB": {"U": 1.54}}, "list_of_orders": [{"order": "the ground state's order (spins opposed in none of the U–U pairs at 3.87 Å, none at 3.89 Å, all at 8.09 Å and none at 9.39 Å)", "energy_meV_per_magnetic_atom": -0.6}, {"order": "spins opposed in none of the U–U pairs at 3.87 Å, none at 3.89 Å, all at 8.09 Å and all at 9.39 Å", "energy_meV_per_magnetic_atom": -0.5}, {"order": "parallel spins", "energy_meV_per_magnetic_atom": 0}, {"order": "spins opposed in none of the U–U pairs at 3.87 Å, none at 3.89 Å, none at 8.09 Å and all at 9.39 Å", "energy_meV_per_magnetic_atom": 0.1}, {"order": "spins opposed in all of the U–U pairs at 3.87 Å, none at 3.89 Å, half at 8.09 Å and all at 9.39 Å", "energy_meV_per_magnetic_atom": 27}]}, "structure": {"cell": {"a": 16.184, "b": 7.759, "c": 9.393, "beta": 107.42}, "sites": [["Ac", "2a", 0, 0, 0], ["Ac", "4i", 0.2979, 0, 0.1384], ["Ac", "4i", 0.3092, 0, 0.6714], ["U", "4h", 0, 0.2493, 0.5], ["S", "4i", 0.0001, 0, 0.3125], ["S", "4i", 0.498, 0, 0.3007], ["S", "8j", 0.15, 0.2512, 0.07], ["S", "8j", 0.1683, 0.2665, 0.5843]], "relaxed_in": "r²SCAN+rVV10", "starting_structure": "a calculated one from the Alexandria database"}, "ground_state": {"method": "r²SCAN+rVV10", "program": "dft", "energy_above_hull_meV_per_atom": 80}, "notes_on_the_results": {"notes": ["By their coarse meshes of k-points, the list's energies can be several meV off.", "The magnetic order is undecided, since the lowest states are too close to rank with confidence. One of them has a net moment of 3.0 μB per formula unit, and the values are for another. Spins are parallel out to 7.76 Å, and opposed in all of the U–U pairs at 8.09 Å and in all at 8.97 Å. The spins form alternating (100) layers, 7.7 Å apart.", "This is the lowest state found from 13 collinear starts. The list's distances and energies, per U, are from rougher runs with fewer k-points, on the structure relaxed from parallel spins. With the full k-points, and relaxed only where that promised a gain, this state lies 0.6 meV per U below parallel spins. Relaxing this order promised next to no gain, so its structure is the one to which the parallel start relaxed. The list leaves out further states, from +16.9 up.", "The ground state's bands, in r²SCAN+rVV10, touch or overlap only slightly, and that functional can close a real gap.", "Spin–orbit coupling takes the ground state's density of states at the Fermi level from 0.08 to 0.10 per eV per atom."]}}